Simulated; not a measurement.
{"formula": "Ba8RhPd2Pt", "space_group": "Cmmm", "property": "orbital make-up of the electronic states", "method": {"name": "r²SCAN, with Löwdin's projections of the states", "program": "our DFT code", "known_error": "In our tests on 61 crystals, our DFT code and VASP agreed within 0.05 eV on a centre and 1 point on a share nine times in ten, but another choice of orbitals often changes a share by 10 to 60% of itself, and typically moves a centre by 0.1 eV, or by 0.3 for an early metal's d and 0.7 for a metal's p."}, "notes": ["Our DFT code projects the states on free atoms' orbitals, made orthogonal by Löwdin's method, and our own script averages over energy, so counts and shares are approximate.", "A shell's centre is the mean energy of the middle 80% of its filled states, over all its element's atoms, and its marks are the means around their 10% and 90% points. Its count includes its share of the bonds, so a formally empty shell has one too.", "Energies are from the Fermi level, and states are counted down to −12 eV, or −17 for Ba 5p. A shell may have gaps between its marks, so its centre is a mean and needn't be a level. Weight in a distant band can pull a mark far out, and the centre too.", "Densities of states are of both spins, and are converged to about 5%, except beside narrow peaks and in dips. Those at the Fermi level are averaged over about 0.1 eV, so beside a steep edge they take in its tail.", "The rest of the states lies in shells that aren't named, such as most elements' outer s, or in no orbital, as between the atoms. Most metals' empty p shells aren't projected on, so their neighbours' counts and shares take in part of that weight.", "The empty d shell of Ba is projected on for the shares, and not for the counts.", "The d shell of Ba is wide enough to take in part of the neighbours' states, so its weight at the Fermi level can be too high.", "These states are calculated without spin–orbit coupling, which would split Ba 5p and Pt 5d."], "values": {"filled_shells": {"Ba 5p": {"electrons_per_atom": 6.0, "centre_eV": -13.97, "lower_mark_eV": -14.2, "upper_mark_eV": -13.8}, "Rh 4d": {"electrons_per_atom": 9.1, "centre_eV": -1.52, "lower_mark_eV": -1.7, "upper_mark_eV": -1.3}, "Pd 4d": {"electrons_per_atom": 9.7, "centre_eV": -2.65, "lower_mark_eV": -2.8, "upper_mark_eV": -2.5}, "Pt 5d": {"electrons_per_atom": 9.5, "centre_eV": -2.79, "lower_mark_eV": -3.0, "upper_mark_eV": -2.5}}, "states_at_the_fermi_level_per_eV_per_atom": 0.44, "mean_states_per_eV_per_atom_in_ranges_from_the_fermi_level": {"−1.5 to 0 eV": 0.75, "−0.3 to 0 eV": 0.91, "0 to 0.3 eV": 0.31, "0 to 1.5 eV": 0.96}, "shares_at_the_fermi_level_percent": {"Ba 5d": 63, "Rh 4d": 2, "Pd 4d": 1, "Pt 5d": 1, "the rest": 33}, "states_at_the_fermi_level_per_eV_per_atom_of_its_element": {"Ba 5d": 0.41, "Rh 4d": 0.098, "Pd 4d": 0.026, "Pt 5d": 0.032}}, "structure": {"cell": {"a": 10.562, "b": 10.66, "c": 9.287}, "sites": [["Ba", "4g", 0.2919, 0, 0], ["Ba", "4h", 0.298, 0, 0.5], ["Ba", "8n", 0, 0.1957, 0.2453], ["Rh", "2a", 0, 0, 0], ["Pd", "4l", 0, 0.5, 0.2486], ["Pt", "2d", 0, 0, 0.5]], "relaxed_in": "r²SCAN", "starting_structure": "a calculated one from the Alexandria database"}, "ground_state": {"method": "r²SCAN", "program": "our DFT code", "energy_above_hull_meV_per_atom": 8, "magnetic_order": "none"}, "notes_on_the_results": {"notes": ["Within 1.5 eV of the Fermi level the density of states, per eV and atom and averaged over about 0.1 eV, is highest (2.11) at +1.40 eV. Within 1.5 eV of the Fermi level it is lowest (0.10) at −0.85 eV.", "The remaining notes are on the crystal's structure and ground state.", "The crystal's relaxation began in space group P2/m with 12 atoms in the primitive cell, and ended within 0.03 Å of the higher symmetry of space group Cmmm."]}, "run_times": {"this_property": ["Our DFT code, r²SCAN single point with density of states, 2 runs (12 atoms, 100 k-points, 567-point k-mesh for the density of states): 62 s each on 16 vCPUs (AMD EPYC).", "Of these, the runs added for the analysis of the shells (methods run: r²SCAN) used 17 vCPU-minutes.", "Of these, the runs added for the analysis of the Fermi level (methods run: r²SCAN) used 17 vCPU-minutes.", "A calculation may also rest on runs that weren't added for it."]}}